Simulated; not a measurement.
{"material": "amorphous SiO₂/largely crystalline HfO₂ with an oxide layer of 75% Ce and 25% Gd", "family": "dipole layers between amorphous silica and largely crystalline hafnia", "design": {"dopant": "Ce", "codopant": "Gd", "share": 25}, "added_cations_1e14_per_cm2": {"Ce": 5.44, "Gd": 1.81}, "method": "Learned potentials made this structure. NEP89 quenched the two films, and PET-MAD relaxed them, and then, with every mass set to 25 u, melted the middle of the stack at 5000 K, held it at 3200 K for 4.5 ps, cooled it to 1400 K in 9 ps and then to 100 K, and relaxed it. r²SCAN in VASP at 420 eV (PAW, Γ point, dipole correction) then relaxed it for up to 12 steps, towards 0.12 eV/Å. Atoms tagged 0 stayed where the potentials put them, and those tagged 2 moved as one body. A threshold shift is the vacuum step of a blank, which is the same stack with a layer of HfO₂, less this stack's. The learned potential is poor for open 4f shells, so it melted Y in place of Gd, and only the DFT relaxation tells the two apart. There Gd is trivalent, with its 4f electrons held in the core, so their levels are left out of the gap. Our DFT code has no PAW file of Eu, Gd or Yb with 4f in the core, so VASP calculated these cells. The undoped ones are our DFT code's.", "check_against_measurements": "This method missed its check: for six elements, differences between mean shifts were 0.32 V off, where 0.25 was allowed and predicting no change gives 0.44. That supports a large change's direction, and not its size. The other quantities are unchecked. No measured shift was compared for Ce. Measured with Gd alone, in other stacks: about −0.35 V from a cap of unknown dose, though +0.11 V without the gate's silicon overlayer (Caraveo-Frescas et al., Applied Physics Letters, 2012).", "limits": "There is no silicon channel, gate metal or fixed charge, and the layer was put at the interface by hand. The potentials have no explicit long-range electrostatics. PET-MAD's energies favour large dipoles more than r²SCAN's do, so it probably exaggerates differences between layers. The slab's free faces can set its gap. The melt's height is fixed by an assumed volume for each oxide, which the added thickness mostly repeats.", "note": "This is one small glass. Its step scatters from glass to glass by 0.6 to 1.2 V, depending on the layer, so only the mean of many is a prediction. A state's shares are of its weight inside VASP's PAW spheres, and another division would give other shares.", "zero_of_the_shifts": "The blank only adds HfO₂ to HfO₂, which should shift nothing, yet its vacuum step lies 0.26 ± 0.05 V from that of the stack with no layer, for an unknown cause. So the zero of these shifts is unsure by about that much, and those from the blank were mostly more negative than the measured ones.", "threshold_shift_of_all_cells_V": {"mean": -0.508, "standard_error": 0.065, "cells": 121, "mean_from_the_stack_with_no_layer": -0.233}, "r2SCAN": {"vacuum_step_hafnia_less_silica_eV": -0.301, "slab_gap_eV": 0.334, "highest_filled_state_shares": {"Si": 0.0, "O": 0.95, "Hf": 0.05, "Ce": 0.0, "Gd": 0.0}, "lowest_empty_state_shares": {"Si": 0.0, "O": 0.02, "Hf": 0.0, "Ce": 0.98, "Gd": 0.0}, "threshold_shift_V": -1.494, "largest_force_left_eV_per_angstrom": 0.045, "dopants": {"Ce": {"effective_coordination_number": 5.08, "oxygen_bond_angstrom": 2.261, "share_of_its_oxygens_on_Si": 0.33, "share_of_its_oxygens_on_Hf": 0.63}, "Gd": {"effective_coordination_number": 6.34, "oxygen_bond_angstrom": 2.325, "share_of_its_oxygens_on_Si": 0.5, "share_of_its_oxygens_on_Hf": 0.33}}, "Si_O_Si_bridges": 44, "oxygens_on_one_Si": 9, "O_O_bonds": 0}, "structure_from_the_learned_potentials": {"cell_angstrom": [10.5, 10.5, 29.0], "elements": "Si O O Si O O Si O O O O O O O O O O O Si Si O Si O O O O Si Si O O Si O O Si Si O Si O Si Si O O O O Si Si O O O O O O O Si Si O O O Si Si Si O O Si O O O Si O O O Si O O O O Hf O O O O Hf O O O O Hf O O O O O O Hf O Hf O O Hf O O O O Hf Hf Hf Hf Hf O Hf Hf Hf Hf O Hf Hf Hf O Hf O O O O Hf O Hf O O O O O O O O O O Hf O O Hf O Hf O O O O O Ce Ce O Ce O Gd Gd O O O O Ce O O O O O O Ce Ce", "tags": "00100110100011011001000010011011101100100111100001101101110010010111010111121121111211222212122221221222112121112122112211122111221212221122211211111111111111111111111", "positions_angstrom": [[9.808, 4.388, 5.882], [6.827, 3.411, 7.676], [1.346, 7.532, 10.318], [0.954, 9.727, 6.329], [6.502, 7.398, 5.333], [4.784, 6.603, 9.771], [2.905, 4.444, 8.922], [2.878, 5.903, 8.238], [8.605, 7.378, 9.656], [0.759, 0.532, 5.344], [5.803, 4.938, 5.885], [9.678, 7.114, 7.337], [3.97, 3.817, 13.801], [3.566, 1.627, 11.716], [9.866, 4.404, 7.497], [3.338, 8.5, 9.133], [7.969, 7.452, 16.405], [4.779, 7.23, 7.17], [6.358, 0.833, 6.317], [8.693, 10.396, 10.963], [8.28, 4.0, 5.488], [10.03, 7.358, 5.774], [0.396, 3.266, 5.389], [7.738, 0.859, 7.216], [6.47, 4.77, 9.874], [0.888, 8.255, 5.648], [6.811, 3.658, 6.079], [8.35, 7.438, 11.264], [3.329, 8.125, 11.938], [4.859, 0.7, 7.033], [0.043, 4.009, 8.87], [4.573, 6.63, 18.799], [6.165, 2.064, 12.877], [3.263, 0.778, 7.468], [5.88, 3.539, 8.997], [2.563, 4.908, 10.506], [3.914, 7.117, 8.514], [10.159, 9.804, 7.351], [6.768, 1.885, 11.381], [6.037, 6.415, 6.528], [4.265, 3.652, 8.495], [10.313, 3.356, 12.534], [5.969, 2.288, 10.023], [1.588, 3.629, 8.523], [5.077, 5.026, 13.664], [0.844, 1.93, 6.194], [7.196, 6.24, 7.687], [6.655, 10.052, 5.336], [10.175, 5.834, 5.207], [1.266, 2.146, 10.941], [0.072, 5.329, 9.82], [2.39, 1.992, 6.757], [1.984, 10.082, 10.828], [2.518, 1.113, 10.604], [7.415, 8.677, 5.73], [8.813, 8.946, 11.605], [9.793, 0.801, 11.755], [3.116, 1.067, 9.072], [9.21, 0.554, 7.863], [8.287, 7.394, 8.105], [10.0, 2.382, 11.25], [6.299, 2.237, 5.473], [8.869, 8.301, 5.086], [2.564, 8.59, 10.595], [10.222, 1.77, 7.394], [6.775, 7.082, 11.377], [7.152, 0.317, 11.207], [5.809, 5.934, 10.789], [7.6, 8.695, 7.373], [9.017, 0.159, 9.404], [2.43, 9.941, 6.997], [1.243, 5.982, 10.692], [0.595, 8.971, 18.209], [1.106, 5.848, 12.283], [2.947, 0.521, 17.975], [6.259, 8.849, 23.902], [7.98, 0.522, 19.46], [6.496, 4.646, 14.337], [2.761, 8.851, 23.904], [4.412, 2.154, 16.058], [6.167, 4.417, 17.715], [4.442, 0.508, 19.457], [9.829, 0.057, 20.245], [4.505, 6.446, 21.9], [4.556, 6.421, 14.298], [2.696, 7.337, 16.562], [4.504, 2.448, 23.476], [9.757, 6.41, 23.861], [1.007, 9.17, 22.091], [2.757, 3.597, 23.914], [1.26, 2.496, 18.887], [6.255, 1.155, 23.847], [4.646, 9.063, 18.759], [2.758, 10.286, 22.371], [1.0, 1.2, 21.891], [6.259, 10.286, 22.374], [4.503, 1.195, 21.891], [6.247, 5.054, 20.245], [9.759, 10.29, 22.377], [9.759, 8.853, 23.909], [9.776, 4.586, 20.304], [4.508, 9.168, 22.085], [8.008, 1.199, 21.895], [4.509, 7.702, 23.481], [0.834, 0.386, 18.907], [6.084, 2.373, 17.245], [1.005, 2.448, 23.481], [4.541, 4.664, 19.14], [6.252, 3.597, 23.904], [1.082, 4.402, 19.528], [8.004, 4.365, 19.416], [9.771, 2.413, 16.617], [8.01, 7.702, 23.482], [0.834, 6.131, 18.471], [6.256, 5.037, 22.38], [2.756, 5.037, 22.387], [9.469, 7.633, 17.821], [9.093, 4.112, 17.658], [1.008, 7.704, 23.486], [9.755, 1.158, 23.852], [7.423, 2.477, 19.215], [2.613, 10.215, 20.191], [10.325, 6.671, 16.152], [9.757, 5.04, 22.388], [8.011, 6.448, 21.899], [2.652, 2.374, 17.165], [9.172, 4.903, 14.642], [6.258, 10.203, 20.32], [8.008, 3.922, 22.094], [8.012, 9.171, 22.089], [2.834, 4.852, 20.283], [2.758, 6.409, 23.857], [1.692, 5.652, 14.539], [2.753, 1.155, 23.842], [1.007, 3.924, 22.099], [6.261, 6.406, 23.852], [1.549, 5.578, 16.544], [2.959, 4.45, 17.688], [4.503, 3.919, 22.089], [8.006, 2.451, 23.481], [9.755, 3.599, 23.913], [10.364, 6.46, 13.934], [8.11, 8.954, 18.759], [1.003, 6.451, 21.903], [8.185, 2.698, 11.546], [2.013, 1.981, 14.018], [9.12, 6.565, 12.345], [0.84, 0.235, 14.478], [7.721, 5.424, 16.22], [9.644, 1.596, 14.735], [2.969, 7.833, 14.087], [8.164, 6.356, 18.733], [4.216, 1.475, 13.837], [8.191, 3.126, 13.75], [1.015, 1.032, 16.559], [0.998, 3.58, 16.378], [9.41, 1.011, 17.985], [9.754, 2.897, 9.711], [2.003, 3.712, 12.764], [5.138, 5.19, 12.041], [0.734, 8.351, 14.047], [3.021, 10.019, 14.368], [7.663, 2.68, 16.004], [4.418, 2.54, 18.791], [6.19, 0.601, 18.023], [2.808, 8.095, 18.524], [6.405, 7.794, 19.532]]}, "structure_after_r2SCAN": {"cell_angstrom": [10.5, 10.5, 29.0], "elements": "Si O O Si O O Si O O O O O O O O O O O Si Si O Si O O O O Si Si O O Si O O Si Si O Si O Si Si O O O O Si Si O O O O O O O Si Si O O O Si Si Si O O Si O O O Si O O O Si O O O O Hf O O O O Hf O O O O Hf O O O O O O Hf O Hf O O Hf O O O O Hf Hf Hf Hf Hf O Hf Hf Hf Hf O Hf Hf Hf O Hf O O O O Hf O Hf O O O O O O O O O O Hf O O Hf O Hf O O O O O Ce Ce O Ce O Gd Gd O O O O Ce O O O O O O Ce Ce", "tags": "00100110100011011001000010011011101100100111100001101101110010010111010111121121111211222212122221221222112121112122112211122111221212221122211211111111111111111111111", "positions_angstrom": [[9.808, 4.388, 5.882], [6.827, 3.411, 7.676], [1.359, 7.488, 10.373], [0.954, 9.727, 6.329], [6.502, 7.398, 5.333], [4.803, 6.584, 9.759], [2.901, 4.437, 8.909], [2.878, 5.903, 8.238], [8.588, 7.353, 9.66], [0.759, 0.532, 5.344], [5.803, 4.938, 5.885], [9.678, 7.114, 7.337], [3.952, 3.645, 13.765], [3.485, 1.674, 11.69], [9.866, 4.404, 7.497], [3.339, 8.484, 9.168], [7.958, 7.185, 16.358], [4.779, 7.23, 7.17], [6.358, 0.833, 6.317], [8.652, 10.319, 10.933], [8.28, 4.0, 5.488], [10.03, 7.358, 5.774], [0.396, 3.266, 5.389], [7.738, 0.859, 7.216], [6.455, 4.708, 9.902], [0.888, 8.255, 5.648], [6.811, 3.658, 6.079], [8.354, 7.364, 11.272], [3.359, 8.032, 11.973], [4.859, 0.7, 7.033], [0.034, 3.999, 8.868], [4.591, 6.304, 18.754], [6.122, 1.914, 12.797], [3.263, 0.778, 7.468], [5.869, 3.51, 8.984], [2.57, 4.868, 10.501], [3.914, 7.117, 8.514], [10.159, 9.804, 7.351], [6.714, 1.778, 11.294], [6.037, 6.415, 6.528], [4.265, 3.652, 8.495], [10.27, 3.279, 12.484], [5.918, 2.213, 9.952], [1.581, 3.62, 8.52], [5.049, 4.856, 13.636], [0.844, 1.93, 6.194], [7.196, 6.24, 7.687], [6.655, 10.052, 5.336], [10.175, 5.834, 5.207], [1.18, 2.046, 10.884], [0.074, 5.298, 9.849], [2.39, 1.992, 6.757], [2.024, 10.031, 10.892], [2.475, 1.072, 10.583], [7.415, 8.677, 5.73], [8.772, 8.886, 11.618], [9.715, 0.746, 11.754], [3.093, 1.034, 9.072], [9.21, 0.554, 7.863], [8.287, 7.394, 8.105], [9.931, 2.316, 11.196], [6.299, 2.237, 5.473], [8.869, 8.301, 5.086], [2.59, 8.532, 10.644], [10.222, 1.77, 7.394], [6.789, 6.973, 11.417], [7.092, 0.211, 11.095], [5.784, 5.879, 10.799], [7.6, 8.695, 7.373], [9.029, 0.123, 9.396], [2.43, 9.941, 6.997], [1.256, 5.931, 10.723], [0.585, 8.657, 18.15], [1.147, 5.757, 12.312], [2.877, 0.256, 17.972], [6.214, 8.335, 23.764], [7.949, 0.182, 19.406], [6.473, 4.438, 14.266], [2.716, 8.338, 23.766], [4.358, 1.889, 16.038], [6.108, 4.102, 17.636], [4.429, 0.155, 19.345], [9.765, -0.392, 20.144], [4.461, 5.932, 21.762], [4.526, 6.216, 14.351], [2.653, 7.041, 16.553], [4.459, 1.935, 23.338], [9.712, 5.896, 23.723], [0.963, 8.657, 21.953], [2.713, 3.083, 23.776], [1.238, 2.164, 18.862], [6.21, 0.642, 23.709], [4.609, 8.736, 18.585], [2.713, 9.772, 22.233], [0.955, 0.687, 21.753], [6.215, 9.773, 22.236], [4.459, 0.682, 21.752], [6.195, 4.612, 20.149], [9.714, 9.777, 22.239], [9.714, 8.34, 23.771], [9.718, 4.172, 20.182], [4.464, 8.655, 21.947], [7.963, 0.686, 21.757], [4.464, 7.189, 23.343], [0.788, 0.072, 18.904], [6.044, 2.066, 17.21], [0.96, 1.935, 23.343], [4.497, 4.311, 19.084], [6.208, 3.083, 23.766], [1.026, 4.067, 19.451], [7.945, 4.026, 19.324], [9.711, 2.125, 16.595], [7.966, 7.189, 23.344], [0.782, 5.833, 18.427], [6.211, 4.523, 22.242], [2.711, 4.524, 22.248], [9.496, 7.31, 17.781], [8.997, 3.823, 17.555], [0.963, 7.191, 23.348], [9.711, 0.644, 23.714], [7.403, 2.128, 19.09], [2.6, 9.678, 20.063], [10.33, 6.437, 16.113], [9.713, 4.526, 22.249], [7.966, 5.935, 21.761], [2.595, 2.084, 17.139], [9.119, 4.707, 14.601], [6.236, 9.761, 20.192], [7.964, 3.409, 21.956], [7.967, 8.658, 21.951], [2.788, 4.478, 20.17], [2.713, 5.896, 23.719], [1.632, 5.336, 14.528], [2.709, 0.641, 23.704], [0.962, 3.41, 21.961], [6.216, 5.893, 23.714], [1.527, 5.292, 16.524], [2.944, 4.158, 17.608], [4.458, 3.406, 21.951], [7.961, 1.937, 23.343], [9.71, 3.086, 23.775], [10.339, 6.222, 13.936], [8.084, 8.639, 18.641], [0.959, 5.938, 21.765], [8.127, 2.601, 11.455], [1.98, 1.844, 14.001], [9.162, 6.498, 12.334], [0.828, 0.03, 14.415], [7.631, 5.171, 16.182], [9.632, 1.365, 14.701], [2.925, 7.61, 14.115], [8.114, 6.042, 18.652], [4.204, 1.301, 13.825], [8.165, 2.892, 13.716], [0.991, 0.782, 16.481], [0.91, 3.32, 16.444], [9.424, 0.718, 17.972], [9.714, 2.885, 9.674], [1.984, 3.552, 12.723], [5.061, 5.136, 12.028], [0.74, 8.111, 14.08], [2.932, 9.837, 14.336], [7.6, 2.346, 15.95], [4.401, 2.216, 18.738], [6.105, 0.277, 17.971], [2.743, 7.762, 18.576], [6.377, 7.487, 19.37]]}, "run_times": ["melt and quench of 2 cells with the learned potential PET-MAD, 64 runs (167 atoms): 2,707 to 6,148 s each on 4 vCPUs (AMD EPYC, Intel Xeon).", "r²SCAN relaxation in VASP, 127 runs (167 atoms): 1,610 to 22,745 s each on 16 vCPUs (AMD EPYC, Intel Xeon).", "HSE06 single point in VASP, 4 runs (167 atoms): 1,684 to 2,945 s each on 16 vCPUs (AMD EPYC, Intel Xeon).", "r²SCAN relaxation in VASP, with no result as it passed its time limit: 24,004 s on 16 vCPUs (Intel Xeon)."]}